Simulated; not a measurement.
{"formula": "Ca2Bi", "space_group": "I4/mmm", "property": "infrared spectrum", "method": {"name": "r²SCAN+rVV10, from the harmonic vibrations at Γ and the Born charges, with the response to a field in r²SCAN", "program": "dft", "known_error": "In our tests of r²SCAN on 200 measured infrared and Raman lines of 41 crystals, half of the frequencies were within 1.6% and nine in ten within 7%, soft ones worst, but no intensity was compared with a measurement."}, "notes": ["By symmetry, the optical modes are 2A1g + 2Eg, seen in Raman spectra alone; 2A2u + 3Eu, seen in infrared spectra alone; and B2u, seen in neither.", "The lines are at their harmonic, transverse frequencies. Stability away from Γ wasn't calculated. Intensities are areas, averaged over directions and for a mole of the formula as it's written. A relative one has the largest as 100, and is null where symmetry forbids the line. Brackets give the direction of the field that is absorbed. Only the main shares of the kinetic energy are given. A line with no motion named may still stretch bonds.", "The remaining notes are on the crystal's structure and ground state.", "The ground state's two gaps alone don't show whether spin–orbit coupling has inverted the bands.", "Without spin–orbit coupling, the gap in r²SCAN+rVV10 of a compound of Pb, Bi or Po can be far wider than the real one, as it is in PbTe and Bi₂Te₃."], "caution": "Some of these results are doubtful; see the notes after them.", "structure": {"cell": {"a": 4.811, "c": 16.891}, "sites": [["Ca", "4c", 0, 0.5, 0], ["Ca", "4e", 0, 0, 0.1741], ["Bi", "4e", 0, 0, 0.3635]], "relaxed_in": "r²SCAN+rVV10", "starting_structure": "a calculated one from the Materials Project"}, "values": {"infrared_active_lines": 5, "strongest_line_cm-1": null}, "ground_state": {"method": "r²SCAN+rVV10", "program": "dft", "energy_above_hull_meV_per_atom": 0, "magnetic_order": "none"}, "notes_on_the_results": {"notes": ["In r²SCAN+rVV10 the least direct gap is only 0.27 eV, which is too small for us to rely on the response to a field. So the spectrum's numbers are only as calculated, and none but the number of lines counts as a value.", "The Born charges, as means over directions and each element's atoms, are 1.65 for Ca and −3.30 for Bi.", "The highest longitudinal wave lies at 228 cm⁻¹.", "Spin–orbit coupling may invert the bands, and these values, which leave it out, could then be far off."]}, "run_times": {"this_property": ["r²SCAN+rVV10 finite-difference Γ-point phonons with their ground state (6 atoms, 243 k-points): 36 s on 16 vCPUs (AMD EPYC).", "r²SCAN DFPT permittivity and Born charges with their ground state (6 atoms, 243 k-points, 243-point k-mesh for the density and further k-points of its own for the field's response): 32 s on 16 vCPUs (AMD EPYC).", "Together these used 18 vCPU-minutes."]}}